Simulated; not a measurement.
{"formula": "NiZn4", "space_group": "I4/m", "property": "relaxed structure and formation energy", "method": {"name": "r²SCAN", "program": "dft", "known_error": "On alloys and other crystals with few anions or none in our tests, it missed measured formation enthalpies by 0.05 eV per atom and volumes by 1.5% on average. Its competing phases and elements may have used one too. Put on one zero, their energies agreed within 0.13 meV per atom in nine of ten, but about one magnetic run in fifty ended in another state."}, "notes": ["A learned potential took the relaxation's first steps, and DFT finished it. No distortion of lower symmetry was looked for, except any that an order of spins or orbitals brings, so the crystal may be unstable against one.", "The hull is built from a list of measured and predicted phases of these elements, in the same method. Most of those were relaxed by a learned potential and then loosely by DFT, which in a few left the potential's cell as it was.", "In our tests the cohesive energies of 22 transition metals missed by 0.4 eV per atom on average, and a compound carries its elements' errors in proportion.", "The states at the Fermi level are averaged over about 0.1 eV.", "The formation energy is relative to ferromagnetic fcc Ni and hcp Zn."], "structure": {"cell": {"a": 5.907, "c": 3.68}, "sites": [["Ni", "2a", 0, 0, 0], ["Zn", "8h", 0.2072, 0.3971, 0]], "relaxed_in": "r²SCAN", "before_relaxation": {"source": "a calculated one from the Alexandria database", "space_group": "I4/m", "cell": {"a": 6.044, "c": 3.696}, "sites": [["Ni", "2a", 0, 0, 0], ["Zn", "8h", 0.208, 0.3984, 0]]}}, "values": {"formation_energy_eV_per_atom": -0.138, "energy_above_hull_meV_per_atom": 49, "cohesive_energy_eV_per_atom": 2.25, "band_gap_eV": 0.0, "states_at_fermi_level_per_eV_per_atom": 0.23, "unenhanced_sommerfeld_coefficient_mJ_per_K2_per_mol_of_atoms": 0.53, "density_g_per_cm3": 8.28, "volume_Å3_per_atom": 12.84, "magnetic_order": "none", "dimensions_of_bonding": 3, "is_polar": false, "nearest_neighbours_Å": {"Zn–Zn": 2.58, "Ni–Zn": 2.6}, "neighbours": {"Ni": "12 Zn (8 at 2.60 and 4 at 2.65 Å) [cuboctahedron]", "Zn": "9 Zn at 2.58 to 2.73 Å and 3 Ni (2 at 2.60 and 1 at 2.65 Å) [cuboctahedron]"}, "shortest_distances_of_other_pairs_Å": {"Ni–Ni": 3.68}, "lowest_mixture_of_other_formulas": [{"formula": "Ni16Zn53", "space_group": "Cmce", "share_of_atoms": 0.591, "formation_energy_eV_per_atom": -0.201, "structure_is_from": "the Materials Project"}, {"formula": "Ni2Zn11", "space_group": "I-43m", "share_of_atoms": 0.409, "formation_energy_eV_per_atom": -0.168, "structure_is_from": "the Materials Project"}], "energy_above_that_mixture_meV_per_atom": 49}, "notes_on_the_results": {"notes": ["Learned potentials relaxed some other structures of this formula and put them higher, and DFT didn't calculate them. The nearest is in space group Im-3m, and is estimated to lie about 95 meV per atom higher.", "The relaxed crystal is itself among the listed phases, one from Alexandria.", "No lower state came from starting with parallel spins."]}, "run_times": {"relaxation_and_ground_state": ["The learned potential PET-OMat, first guess at the structure, which DFT may not use (5 atoms): 17 s on 4 vCPUs (AMD EPYC).", "r²SCAN single point, 5 runs (5 atoms): from 6 s (160 k-points, spin-polarised) to 14 s (1,296 k-points) on 4 vCPUs (AMD EPYC), summing to 51 s.", "r²SCAN relaxation (5 atoms, 640 k-points, 6 steps): 12 s on 4 vCPUs (AMD EPYC).", "r²SCAN single point with band energies (5 atoms, 768 k-points, bands at 414 k-points): 22 s on 4 vCPUs (AMD EPYC).", "Together these used 6.8 vCPU-minutes."]}}